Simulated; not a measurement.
{"series": "CH2CCHC(CH2)OH* → CH2CCHC(CH2)O* + H*, on the clean faces of conductors", "what_changes": "the face", "about": "These values are gathered from the members' own records, and the series may have further members that aren't given here. A pair of members is compared in the methods that have both. The methods disagree on it if two put it in opposite orders, each by more than any stated margin, and it's otherwise too close to tell if one is within that margin. Signs are counted likewise. A percentage is null where the mean size is within the margin. Agreement between methods doesn't show that they're right.", "quantities": [{"quantity": "the reaction's energy, in eV", "methods_and_checks": ["Plane-wave PAW DFT. rev-vdW-DF2 made the structures and vibrations, from starts that learned potentials proposed, and r²SCAN+rVV10, optB88-vdW and RPBE are single points on those structures. optB88-vdW is close kin to rev-vdW-DF2, so their agreement shows little, and RPBE has no dispersion, so it binds large fragments too weakly. A star marks what is adsorbed. Each fragment is alone in its cell on a clean face, where a film that grows is crowded and rough. Energies are electronic, with no zero-point energy unless they say so. Against 9 binding energies of H, O and small molecules on Ru, Rh and Ir, derived from measurements, the mean absolute error was 0.33 eV (29% of the mean size) in rev-vdW-DF2, 0.49 (43%) in r²SCAN+rVV10, 0.33 (29%) in optB88-vdW and 0.29 (25%) in RPBE. In rev-vdW-DF2, all of them were too strong. RPBE's error is mostly that of NH₃ and two alkanes, which it binds too weakly or not at all. In rev-vdW-DF2, 7 differences between them of over 0.2 eV (0.61 on average) were 25% off, and 100% had the right sign. So rev-vdW-DF2 missed our pass mark (0.2 eV and 25%, with differences under 50% off and 85% right in sign). Trends between faces are barely tested. No measured case had a halogen, a precursor or a large ligand, or was on Mo or a compound."], "members": [{"member": "Mo(111)", "rev-vdW-DF2": -1.28, "r²SCAN+rVV10": -1.38, "optB88-vdW": -1.35, "RPBE": -1.3}, {"member": "NiSi(010)", "rev-vdW-DF2": -0.78, "r²SCAN+rVV10": -0.92, "optB88-vdW": -0.77, "RPBE": -0.48}, {"member": "PtSi(011)", "rev-vdW-DF2": -0.74, "r²SCAN+rVV10": -0.88, "optB88-vdW": -0.81, "RPBE": -0.75}, {"member": "ScSi(010)", "rev-vdW-DF2": -1.14, "r²SCAN+rVV10": -1.16, "optB88-vdW": -1.23, "RPBE": -1.09}], "agreement": {"margin": 0.05, "all methods but RPBE": {"on_each_member's_sign": {"agree": 4, "disagree": 0}, "on_each_pair's_order": {"agree": 5, "disagree": 0, "too_close_to_tell": 1}}, "all methods": {"on_each_member's_sign": {"agree": 4, "disagree": 0}, "on_each_pair's_order": {"agree": 5, "disagree": 0, "too_close_to_tell": 1}}, "r²SCAN+rVV10 against rev-vdW-DF2": {"on_each_member's_sign": {"agree": 4, "disagree": 0}, "on_each_pair's_order": {"agree": 5, "disagree": 0, "too_close_to_tell": 1}, "mean_difference": -0.1, "mean_absolute_difference_as_percent_of_the_mean_size": 10.2, "mean_absolute_difference_in_changes_between_members_as_percent_of_their_mean_size": 20.2}, "optB88-vdW against rev-vdW-DF2": {"on_each_member's_sign": {"agree": 4, "disagree": 0}, "on_each_pair's_order": {"agree": 5, "disagree": 0, "too_close_to_tell": 1}, "mean_difference": -0.055, "mean_absolute_difference_as_percent_of_the_mean_size": 6.1, "mean_absolute_difference_in_changes_between_members_as_percent_of_their_mean_size": 15.2}, "RPBE against rev-vdW-DF2": {"on_each_member's_sign": {"agree": 4, "disagree": 0}, "on_each_pair's_order": {"agree": 5, "disagree": 0, "too_close_to_tell": 1}, "mean_difference": 0.08, "mean_absolute_difference_as_percent_of_the_mean_size": 9.6, "mean_absolute_difference_in_changes_between_members_as_percent_of_their_mean_size": 51.5}}}, {"quantity": "the barrier, as the rise from the reactants to the highest of them, the top and the products, in eV", "methods_and_checks": ["Plane-wave PAW DFT. rev-vdW-DF2 made the structures and vibrations, from starts that learned potentials proposed, and r²SCAN+rVV10, optB88-vdW and RPBE are single points on those structures. optB88-vdW is close kin to rev-vdW-DF2, so their agreement shows little, and RPBE has no dispersion, so it binds large fragments too weakly. A star marks what is adsorbed. Each fragment is alone in its cell on a clean face, where a film that grows is crowded and rough. Energies are electronic, with no zero-point energy unless they say so. Against 15 barriers of small molecules on Ru, Rh, Ir and NiAl, derived from measurements (three are those of functionals that match molecular beams, one of them RPBE), the mean absolute error was 0.41 eV (46% of the mean size) in rev-vdW-DF2, 0.50 (55%) in r²SCAN+rVV10, 0.35 (39%) in optB88-vdW and 0.16 (18%) in RPBE. On average rev-vdW-DF2 put the 7 from the gas 0.56 eV (77%) too low, the 5 splittings on the surface 0.29 eV (31%) too low and the 3 recombinations 0.28 eV (22%) too high. In rev-vdW-DF2, 29 differences between them of over 0.2 eV (0.87 on average) were 58% off, and 86% had the right sign. So rev-vdW-DF2 missed our pass mark (0.2 eV and 25%, with differences under 50% off and 85% right in sign). RPBE met it. Trends between faces are barely tested. No measured case had a halogen, a precursor or a large ligand, or was on Mo or a silicide."], "members": [{"member": "Mo(111)", "rev-vdW-DF2": 0.16, "r²SCAN+rVV10": 0.17, "optB88-vdW": 0.18, "RPBE": 0.19}, {"member": "NiSi(010)", "rev-vdW-DF2": 0.55, "r²SCAN+rVV10": 0.57, "optB88-vdW": 0.66, "RPBE": 0.88}, {"member": "PtSi(011)", "rev-vdW-DF2": 0.47, "r²SCAN+rVV10": 0.45, "optB88-vdW": 0.57, "RPBE": 0.89}, {"member": "ScSi(010)", "rev-vdW-DF2": 0.42, "r²SCAN+rVV10": 0.46, "optB88-vdW": 0.44, "RPBE": 0.51}], "agreement": {"margin": 0.05, "all methods but RPBE": {"on_each_member's_sign": {"agree": 4, "disagree": 0}, "on_each_pair's_order": {"agree": 5, "disagree": 0, "too_close_to_tell": 1}}, "all methods": {"on_each_member's_sign": {"agree": 4, "disagree": 0}, "on_each_pair's_order": {"agree": 4, "disagree": 0, "too_close_to_tell": 2}}, "r²SCAN+rVV10 against rev-vdW-DF2": {"on_each_member's_sign": {"agree": 4, "disagree": 0}, "on_each_pair's_order": {"agree": 5, "disagree": 0, "too_close_to_tell": 1}, "mean_difference": 0.0125, "mean_absolute_difference_as_percent_of_the_mean_size": 5.6, "mean_absolute_difference_in_changes_between_members_as_percent_of_their_mean_size": 15.6}, "optB88-vdW against rev-vdW-DF2": {"on_each_member's_sign": {"agree": 4, "disagree": 0}, "on_each_pair's_order": {"agree": 5, "disagree": 0, "too_close_to_tell": 1}, "mean_difference": 0.0625, "mean_absolute_difference_as_percent_of_the_mean_size": 15.6, "mean_absolute_difference_in_changes_between_members_as_percent_of_their_mean_size": 28.7}, "RPBE against rev-vdW-DF2": {"on_each_member's_sign": {"agree": 4, "disagree": 0}, "on_each_pair's_order": {"agree": 4, "disagree": 0, "too_close_to_tell": 2}, "mean_difference": 0.217, "mean_absolute_difference_as_percent_of_the_mean_size": 54.4, "mean_absolute_difference_in_changes_between_members_as_percent_of_their_mean_size": 115.6}}}]}